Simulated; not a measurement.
{"formula": "Cs2MnPdBr6", "space_group": "Fm-3m", "property": "electric field gradients and quadrupole couplings", "method": {"name": "r²SCAN+U+rVV10 (U = 1.7 eV on Mn)", "program": "dft", "known_error": "In our tests on 74 crystals, none a known magnet or with a U, 83 quadrupole couplings lay typically 10% from the measured ones, but small ones can be far off, and in four salts with nearly degenerate d orbitals Fe's Mössbauer splittings were mostly 1.6 to 3 times too large."}, "notes": ["The gradients are for atoms at rest. Vzz is the tensor's principal value of largest size. A coupling is the size of eQVzz/h, for the isotope's tabulated quadrupole moment Q (Stone, IAEA, INDC(NDS)-0833, 2021).", "The gradients are those of the magnetic state, whose order, uneven filling of the orbitals or slight distortion can give a site a gradient or an asymmetry that the structure's symmetry forbids. Where it makes a site's atoms differ, the largest is given. An NQR line leaves out the hyperfine field of that order, which would split it.", "The remaining notes are on the crystal's structure and ground state.", "r²SCAN+U+rVV10 can choose the wrong magnetic order, or give one to a crystal that really has none."], "caution": "The crystal's structure or ground state is in some doubt; see the notes after the results.", "values": {"sites": {"Cs": {"Vzz_1e21_V_per_m2": 0.0}, "Mn": {"Vzz_1e21_V_per_m2": 0.0}, "Pd": {"Vzz_1e21_V_per_m2": 0.0}, "Br": {"Vzz_1e21_V_per_m2": 34.4, "asymmetry": 0.0, "Vzz_axis": "along ⟨100⟩ (along its bonds to Mn and Pd)", "isotope": "79Br", "quadrupole_coupling_size_MHz": 257, "highest_NQR_line_MHz": 128}}}, "structure": {"cell": {"a": 10.632}, "sites": [["Cs", "8c", 0.25, 0.25, 0.25], ["Mn", "4a", 0, 0, 0], ["Pd", "4b", 0.5, 0.5, 0.5], ["Br", "24e", 0.2492, 0, 0]], "relaxed_in": "r²SCAN+U+rVV10 (U = 1.7 eV on Mn)", "starting_structure": "a calculated one from the Open Quantum Materials Database"}, "ground_state": {"method": "r²SCAN+U+rVV10", "program": "dft", "energy_above_hull_meV_per_atom": 45, "magnetic_order": "ferrimagnetic"}, "notes_on_the_results": {"notes": ["Among the atoms of Br, Vzz lies along 3 different directions.", "By Löwdin's projections, Br's p orbital along the axis of Vzz holds 1.67 electrons, and the two across it 1.88 each on average. These counts move charge from anions to cations, so they compare only between sites with like neighbours, and to about 0.03 electron. In our tests such counts followed large changes of a gradient, but not always those of about 10%.", "The remaining notes are on the crystal's structure and ground state.", "The electrons with a U may settle in several states, and this is the lowest that a search found in this cell.", "The crystal has moments on Pd, which has no U, and in our tests on such compounds so narrow a gap in r²SCAN+U+rVV10 was typically a seventh of HSE06's."]}, "run_times": {"this_property": ["r²SCAN+U+rVV10 single point with electric field gradients (10 atoms, 5×5×5 k-mesh, spin-polarised): 47 s on 4 vCPUs (Intel Xeon).", "r²SCAN+U+rVV10 single point (10 atoms, 5×5×5 k-mesh, spin-polarised): 57 s on 4 vCPUs (Intel Xeon).", "Together these used 6.9 vCPU-minutes."]}}